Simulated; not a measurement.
{"formula": "La2In3Sn3", "space_group": "Pmmm", "property": "Mössbauer parameters", "of": {"nucleus": "119Sn"}, "method": {"name": "r²SCAN", "program": "dft", "known_error": "In our tests its isomer shifts missed 27 measured ones by 0.12 mm/s on average, and its splittings were typically a quarter off, and too large for tin(II)."}, "notes": ["The parameters are for atoms at rest. Velocities are for the γ ray of 23.87 keV. The splitting has the sign of eQVzz, for the excited level's tabulated quadrupole moment Q of −132 mb (Stone, IAEA, INDC(NDS)-0833, 2021). A site's number counts its element's sites in the structure's order.", "The isomer shift is against CaSnO₃ or SnO₂, from the density at the nucleus by a straight line that is fitted to the measured shifts of 27 sites. How well it ranks similar crystals hasn't been tested.", "Spin–orbit coupling is left out, which can move the gradients at and beside In and Sn. In our tests it moved some heavy elements' by next to nothing, and Bi's in Bi₂Se₃ by over half."], "values": {"sites": {"Sn1": {"isomer_shift_mm_per_s": 2.41, "quadrupole_splitting_mm_per_s": -1.64, "Vzz_1e21_V_per_m2": 19.3, "asymmetry": 0.37, "Vzz_axis": "along b"}, "Sn2": {"isomer_shift_mm_per_s": 2.41, "quadrupole_splitting_mm_per_s": -1.62, "Vzz_1e21_V_per_m2": 19.5, "asymmetry": 0.16, "Vzz_axis": "along c"}}, "mean_isomer_shift_mm_per_s": 2.41}, "structure": {"cell": {"a": 4.684, "b": 4.805, "c": 9.726}, "sites": [["La", "2q", 0, 0, 0.255], ["In", "1b", 0.5, 0, 0], ["In", "1e", 0, 0.5, 0], ["In", "1g", 0, 0.5, 0.5], ["Sn", "1d", 0.5, 0, 0.5], ["Sn", "2t", 0.5, 0.5, 0.2459]], "relaxed_in": "r²SCAN", "starting_structure": "a guess, made by putting other elements into a structure that a learned potential had relaxed, and scaling its cell"}, "ground_state": {"method": "r²SCAN", "program": "dft", "energy_above_hull_meV_per_atom": 0, "magnetic_order": "none"}, "notes_on_the_results": {"notes": ["By Löwdin's projections, Sn1's valence shell holds 1.46 s and 2.50 p electrons, of which the p orbital along the axis of Vzz holds 0.71 electrons, and the two across it 0.89 each on average; Sn2's valence shell holds 1.45 s and 2.51 p electrons, of which the p orbital along the axis of Vzz holds 0.70 electrons, and the two across it 0.91 each on average. These counts move charge from anions to cations, so they compare only between sites with like neighbours, and to about 0.03 electron. In our tests such counts followed large changes of a gradient, but not always those of about 10%. In a few test crystals an s electron was worth about +3.6 mm/s of shift, and a p electron −0.4."]}, "run_times": {"this_property": ["r²SCAN single point with electric field gradients, 2 runs (8 atoms): 13 s (900 k-points) and 20 s (1,728 k-points) on 16 vCPUs (AMD EPYC).", "r²SCAN single point (8 atoms, 432 k-points): 40 s on 4 vCPUs (AMD EPYC).", "Together these used 11 vCPU-minutes."]}}